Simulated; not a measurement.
{"formula": "Cu2SnSe2S", "space_group": "Cmc2_1", "property": "phonon spectrum", "method": {"name": "harmonic phonons by finite displacements in r²SCAN", "program": "The DFT code for the forces and phonopy 4.13 for the dynamical matrices, with our own scripts for the force constants, their interpolation and the sums", "known_error": "In our tests on crystals that r²SCAN makes metals without moments, the entropy at 298 K was typically 2% from the measured one and at worst 13% too low (13 crystals), the highest optical frequency at Γ, without any longitudinal shift, typically 4% and at worst 14% (14), and the zone's boundary wasn't tested. Those tests had phonopy's usual interpolation, and not this one, which hasn't been tested against measurement. It's least sure for the softest sound waves, which it can make too stiff or too soft, and so for the displacements, above all in layers, chains or molecules."}, "notes": ["The force constants are from frozen waves at 6 distinct wavevectors, on a superlattice that is at least 13 Å across.", "The electrons are smeared by 0.15 eV, which weakens any anomaly that comes from the Fermi surface.", "The sums over the modes are given whether or not the crystal survives to each temperature, and leave out anharmonicity, thermal expansion and the electrons' part.", "The k-points can move a metal's low modes far: in our tests a denser mesh raised one by half in one metal, and made a large imaginary one real in another.", "An instability that the Fermi surface causes between the calculated wavevectors could be missed, as could a weak one to a uniform strain.", "The Debye temperature is that of a Debye spectrum with the same mean frequency, and can lie far from the usual one, which rests on the sound waves.", "Wavevectors q are in the reciprocal axes of the conventional cell.", "The values leave out spin–orbit coupling.", "The remaining notes are on the crystal's structure and ground state.", "r²SCAN puts Cu's and Ag's filled d levels too high, so such a compound's gap is typically 0.6 to 1.1 eV too narrow, and can close."], "caution": "Some of these results are doubtful; see the notes after them.", "structure": {"cell": {"a": 11.882, "b": 6.837, "c": 6.547}, "sites": [["Cu", "8b", 0.159, 0.1734, 0], ["Sn", "4a", 0, 0.3231, 0.5046], ["Se", "8b", 0.1769, 0.1563, 0.6335], ["S", "4a", 0, 0.3218, 0.115]], "relaxed_in": "r²SCAN", "starting_structure": "a calculated one from the Alexandria database"}, "values": {"has_imaginary_modes": false, "highest_frequency_cm-1": 289, "optical_frequencies_at_gamma_cm-1": [45, 50, 68, 69, 74, 76, 76, 85, 86, 87, 128, 129, 136, 139, 139, 168, 172, 172, 175, 178, 183, 188, 190, 208, 209, 236, 237, 262, 264, 266, 272, 274, 286], "frequencies_at_zone_boundary_cm-1": {"q = (0, 0, 1/2)": [39, 39, 39, 39, 55, 55, 66, 66, 79, 79, 82, 82, 107, 107, 134, 134, 144, 144, 172, 172, 174, 174, 183, 183, 185, 185, 210, 210, 236, 236, 266, 266, 270, 270, 283, 283], "q = (1/2, 1/2, 0)": [45, 48, 50, 54, 56, 63, 66, 68, 75, 78, 84, 88, 98, 99, 128, 134, 135, 145, 171, 172, 176, 177, 181, 181, 188, 189, 204, 205, 241, 244, 264, 265, 272, 273, 276, 289], "q = (1, 0, 0)": [47, 50, 50, 52, 53, 64, 65, 66, 72, 82, 85, 86, 100, 101, 126, 130, 142, 143, 172, 176, 176, 178, 178, 186, 186, 187, 204, 208, 238, 242, 266, 266, 266, 272, 274, 287], "q = (1/2, 1/2, 1/2)": [57, 57, 58, 58, 64, 64, 66, 66, 68, 68, 71, 71, 119, 119, 126, 126, 140, 140, 172, 172, 176, 176, 182, 182, 185, 185, 207, 207, 241, 241, 268, 268, 271, 271, 283, 283], "q = (1, 0, 1/2)": [57, 57, 60, 60, 62, 62, 66, 66, 68, 68, 73, 73, 120, 120, 125, 125, 141, 141, 174, 174, 177, 177, 181, 181, 186, 186, 208, 208, 239, 239, 268, 268, 268, 268, 283, 283]}, "dispersion_cm-1": {"(ζ, 0, 0)": {"ζ = 0": [0, 0, 0, 45, 50, 68, 69, 74, 76, 76, 85, 85, 87, 128, 129, 136, 139, 139, 168, 172, 172, 175, 178, 183, 188, 190, 208, 209, 236, 237, 262, 264, 266, 272, 274, 286], "ζ = 1/2*": [27, 31, 54, 61, 61, 64, 65, 67, 73, 74, 78, 84, 87, 122, 126, 134, 140, 143, 171, 172, 174, 177, 179, 184, 187, 188, 205, 206, 240, 244, 261, 262, 267, 273, 274, 286], "ζ = 1": [47, 50, 50, 52, 53, 64, 65, 66, 72, 82, 85, 86, 100, 101, 126, 130, 142, 143, 172, 176, 176, 178, 178, 186, 186, 187, 204, 208, 238, 242, 266, 266, 266, 272, 274, 287]}, "(0, ζ, 0)": {"ζ = 0": [0, 0, 0, 45, 50, 68, 69, 74, 76, 76, 85, 85, 87, 128, 129, 136, 139, 139, 168, 172, 172, 175, 178, 183, 188, 190, 208, 209, 236, 237, 262, 264, 266, 272, 274, 286], "ζ = 1/2*": [42, 42, 53, 55, 59, 63, 64, 65, 68, 83, 84, 88, 91, 116, 120, 134, 136, 146, 171, 174, 175, 178, 180, 181, 188, 189, 206, 207, 238, 241, 266, 267, 271, 273, 275, 289], "ζ = 1": [47, 50, 50, 52, 53, 64, 65, 66, 72, 82, 85, 86, 100, 101, 126, 130, 142, 143, 172, 176, 176, 178, 178, 186, 186, 187, 204, 208, 238, 242, 266, 266, 266, 272, 274, 287]}, "(0, 0, ζ)": {"ζ = 0": [0, 0, 0, 45, 50, 68, 69, 74, 76, 76, 85, 85, 87, 128, 129, 136, 139, 139, 168, 172, 172, 175, 178, 183, 188, 190, 208, 209, 236, 237, 262, 264, 266, 272, 274, 286], "ζ = 1/4*": [23, 24, 45, 48, 60, 61, 62, 72, 74, 78, 79, 82, 84, 131, 131, 132, 142, 142, 169, 173, 173, 176, 181, 182, 186, 188, 209, 210, 236, 237, 264, 265, 268, 271, 277, 285], "ζ = 1/2": [39, 39, 39, 39, 55, 55, 66, 66, 79, 79, 82, 82, 107, 107, 134, 134, 144, 144, 172, 172, 174, 174, 183, 183, 185, 185, 210, 210, 236, 236, 266, 266, 270, 270, 283, 283]}}, "density_of_states": {"bin_width_cm-1": 20, "percent_of_modes": [0, 1, 11, 17, 5, 3, 9, 4, 12, 10, 6, 3, 3, 13, 4]}, "mean_frequency_cm-1": 152, "mean_frequency_by_element_cm-1": {"Cu": 117, "Sn": 131, "Se": 153, "S": 244}, "debye_temperature_of_the_mean_frequency_K": 292, "widest_gap_cm-1": 25, "branch_groups": [{"branches": 18, "range_cm-1": [0, 146], "kinetic_energy_percent": {"Cu": 50, "Sn": 23, "Se": 23}}, {"branches": 8, "range_cm-1": [168, 190], "kinetic_energy_percent": {"Se": 65, "Cu": 33}}, {"branches": 2, "range_cm-1": [204, 211], "kinetic_energy_percent": {"Se": 69, "Sn": 16, "S": 11}}, {"branches": 2, "range_cm-1": [236, 244], "kinetic_energy_percent": {"Se": 51, "Sn": 40}}, {"branches": 6, "range_cm-1": [261, 289], "kinetic_energy_percent": {"S": 80, "Sn": 11}}], "zero_point_energy_meV_per_atom": 28.3, "vibrational_free_energy_meV_per_atom": {"50 K": 27, "100 K": 22, "200 K": 0, "298 K": -34, "600 K": -180, "1000 K": -433}, "vibrational_entropy_J_per_K_mol_atoms": {"50 K": 5.4, "100 K": 14.4, "200 K": 28.1, "298 K": 37.3, "600 K": 54.2, "1000 K": 66.8}, "isochoric_heat_capacity_J_per_K_mol_atoms": {"50 K": 9.0, "100 K": 16.8, "200 K": 22.2, "298 K": 23.6, "600 K": 24.6, "1000 K": 24.8}, "isochoric_specific_heat_at_298_K_J_per_g_K": 0.325, "mean_on_site_force_constant_N_per_m": {"Cu": 62, "Sn": 166, "Se": 127, "S": 121}, "rms_displacement_along_one_axis_at_298_K_Å": {"Cu": 0.131, "Sn": 0.101, "Se": 0.104, "S": 0.102}, "rms_displacement_along_one_axis_at_0_K_Å": {"Cu": 0.054, "Sn": 0.04, "Se": 0.044, "S": 0.052}, "rms_displacement_by_axis_at_298_K_Å": {"Cu": {"a": 0.13, "b": 0.133, "c": 0.129}, "Sn": {"a": 0.101, "b": 0.103, "c": 0.099}, "Se": {"a": 0.1, "b": 0.107, "c": 0.104}, "S": {"a": 0.105, "b": 0.102, "c": 0.1}}}, "ground_state": {"method": "r²SCAN", "program": "dft", "energy_above_hull_meV_per_atom": 40, "magnetic_order": "none"}, "notes_on_the_results": {"notes": ["For the interpolation, each force constant is shared among its pair's periodic images, with weights that fall as the seventh power of their distance, and the shares are then adjusted to meet Born and Huang's conditions of rotational invariance and zero stress. That leaves the modes at the superlattice's own wavevectors as they were calculated.", "The zone's boundary is listed only where a wave doubles the cell. The softest mode there has 35% of its kinetic energy on Se, 33% on Cu and 26% on Sn, and moves the atoms mostly along a.", "It's calculated as a metal, without LO–TO splitting, so if the real crystal has a gap, the top of each band of modes may be too low.", "The dispersion's lines are in the reciprocal axes of the conventional cell, and run from Γ up to the wave that doubles the primitive cell. A point with * is interpolated, which is least sure for the lowest branches, and can make a real mode imaginary, or an imaginary one real."]}, "run_times": {"this_property": ["r²SCAN single point (12 atoms, 256 k-points): 51 s on 4 vCPUs (AMD EPYC).", "r²SCAN single point, 86 runs: from 21 s (12 atoms, 256 k-points) to 92 s (24 atoms, 128 k-points) on 16 vCPUs (AMD EPYC), summing to 81 min.", "phonopy, phonon spectrum and thermal properties from given force constants (12 atoms): 2 s on 4 vCPUs (AMD EPYC).", "phonopy, phonon spectrum and thermal properties from given force constants (12 atoms): 1 s on 1 vCPU (Intel Xeon).", "phonopy, phonon density of states from given force constants (12 atoms): 1 s on 1 vCPU (Intel Xeon).", "phonopy, phonon dispersion from given force constants (12 atoms): 1 s on 1 vCPU (Intel Xeon).", "Together these used 22 vCPU-hours."]}}